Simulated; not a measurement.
{"material": "amorphous B₅₃Si₄₇ oxynitride with 50% N", "nominal_atomic_percent": {"B": 22.19, "N": 29.06, "O": 29.06, "Si": 19.68}, "how_its_cells_were_made": "The learned potential PET-MAD-S 1.6 cooled 6 melts of about 100 atoms (starting temperature 3800 to 4300 K) at 110 to 120 K/ps, with its pressure corrected to DFT's, to 45% of their starting temperature, and then to 300 K in a few ps. VASP, in r²SCAN+rVV10 without spin, then relaxed each glass's atoms and volume at 0 K. Springs kept the hot anions from pairing. So fast a quench leaves more disorder than a real glass has, and the composition may really crystallise or unmix.", "caution": "Some of these results are doubtful; see the notes after them.", "cell": "Number 4 of 6. One cell's values scatter about the glass's.", "atoms_in_the_cell": {"B": 22, "N": 30, "O": 30, "Si": 21}, "structure": {"method": "A learned potential's quench, last relaxed in r²SCAN+rVV10 by our DFT code.", "cubic_cell_side_angstrom": 10.755, "positions_angstrom": {"B": [[3.12, 8.04, 2.57], [0.22, 4.01, 3.57], [9.22, 3.84, 9.74], [2.32, 1.14, 9.89], [5.9, 3.85, 1.52], [1.54, 8.46, 4.32], [7.71, 7.88, 9.92], [3.77, 6.7, 7.95], [9.38, 10.38, 7.8], [8.94, 9.95, 10.32], [3.75, 9.05, 4.68], [8.91, 6.87, 2.64], [7.21, 4.92, 3.3], [4.48, 9.27, 0.78], [10.02, 0.25, 6.11], [3.1, 4.98, 9.51], [9.87, 10.71, 1.69], [5.91, 2.38, 2.63], [5.58, 8.5, 2.8], [6.18, 10.73, 1.99], [8.02, 9.23, 2.98], [8.93, 3.79, 7.9]], "N": [[0.65, 8.54, 10.47], [9.37, 9.76, 6.48], [9.26, 4.62, 0.16], [5.34, 10.45, 0.75], [7.18, 5.5, 4.65], [6.49, 4.36, 0.35], [4.83, 2.91, 1.62], [6.51, 3.77, 2.84], [7.9, 5.82, 2.32], [6.44, 1.12, 2.67], [2.69, 4.07, 8.43], [2.87, 8.14, 4.08], [10.15, 3.44, 8.69], [0.42, 0.33, 2.27], [3.73, 8.81, 10.41], [4.35, 8.56, 2.06], [9.14, 10.1, 2.78], [4.43, 10.1, 4.93], [8.41, 7.91, 3.77], [10.08, 6.84, 1.83], [8.77, 4.42, 6.64], [0.35, 8.94, 4.42], [4.74, 7.85, 7.83], [1.08, 2.82, 6.61], [2.11, 0.12, 0.1], [7.2, 8.02, 6.0], [6.68, 9.4, 2.55], [3.69, 1.82, 9.9], [7.97, 3.69, 8.97], [10.48, 0.83, 4.96]], "O": [[7.49, 6.67, 10.44], [2.03, 7.67, 1.91], [1.03, 3.0, 3.95], [10.29, 4.87, 4.39], [6.39, 1.77, 10.02], [2.13, 2.39, 1.29], [3.12, 0.45, 2.72], [8.89, 10.22, 8.98], [2.52, 9.52, 8.48], [3.34, 4.06, 5.68], [4.53, 2.06, 4.47], [1.35, 1.52, 9.05], [10.12, 0.87, 7.43], [3.52, 6.25, 9.25], [0.09, 4.14, 2.23], [1.01, 5.85, 0.35], [5.62, 7.49, 3.73], [5.25, 3.71, 8.77], [6.47, 5.86, 7.27], [2.28, 0.94, 5.06], [7.33, 8.12, 8.64], [3.31, 4.44, 0.01], [9.7, 6.93, 6.04], [5.09, 10.49, 8.79], [4.15, 2.07, 7.11], [9.5, 0.11, 0.38], [6.06, 3.53, 6.06], [8.3, 8.83, 10.74], [3.15, 6.16, 6.9], [0.82, 5.37, 6.62]], "Si": [[3.66, 0.69, 4.25], [10.49, 5.25, 1.15], [7.79, 5.41, 0.64], [0.76, 7.42, 0.89], [4.12, 9.16, 8.77], [3.9, 2.88, 8.48], [1.93, 0.79, 1.65], [7.09, 4.78, 6.19], [10.12, 5.34, 5.94], [0.41, 2.29, 8.01], [10.57, 10.39, 3.71], [2.06, 9.3, 10.11], [6.51, 3.38, 9.7], [8.9, 8.27, 5.66], [2.29, 4.67, 6.83], [6.97, 7.17, 4.54], [1.06, 1.97, 5.2], [4.55, 2.98, 5.8], [6.4, 7.49, 7.45], [3.5, 2.98, 0.66], [5.2, 0.68, 10.12]]}}, "density": {"method": "The volume that VASP's r²SCAN+rVV10 gave after the learned potential's quench.", "known_error": "It was 4% from the measured density (root mean square) in 45 oxide glasses and dense films.", "g_per_cm3": 2.31}, "thermal_conductivity": {"method": "Calculated by the harmonic theory of Allen and Feldman, in r²SCAN+rVV10 without spin, by our plane-wave PAW DFT code. That relaxed the cell's atoms again at its volume, to 0.003 eV/Å, and found its force constants by perturbation theory, at 500 eV and Γ. They were interpolated to 4×4×4 wavevectors, with the long-ranged forces of the Born charges. A mode's diffusivity sums its couplings to the others by the heat flux, and we gave that sum's delta function a Gaussian's standard deviation of 1.9 meV, which is four spacings of the lower half of the modes. The modes have Bose–Einstein statistics, and the structure is frozen at every temperature. Anharmonicity, the long free paths of sound waves, any electrons' heat and a film's interfaces are left out.", "known_error": "It usually reads low, and it failed its check on films. For about 55 bulk oxide glasses at room temperature, it gave a median 0.8 of the measured value, and 0.65 to 1.1 for eight in ten. About a quarter of those were measured as diffusivities, which we multiplied by our own heat capacities. For 19 oxide and nitride films the median was 0.8 too, but that range was 0.5 to 1.6, and it predicted the changes between one laboratory's films no better than assuming none. In–Zn and In–Ga–Zn oxides read 0.45 to 0.75, and no oxide of Hf or Zr could be checked. Other temperatures are nearly unchecked, and the cold values can be much lower still, as Si₃N₄'s was at 100 K.", "at_300_k_w_per_m_k": 0.889, "along_x_y_and_z_at_300_k_w_per_m_k": [0.876, 0.845, 0.948], "by_temperature_w_per_m_k": {"100 K": 0.373, "150 K": 0.556, "200 K": 0.697, "250 K": 0.805, "300 K": 0.889, "400 K": 1.01, "500 K": 1.09, "600 K": 1.14}}, "dielectric_response": {"method": "Perturbation theory in r²SCAN+rVV10 by our DFT code, on a shifted 2×2×2 mesh, with the ions' part from the harmonic modes at Γ. One soft mode can dominate that part in a cell.", "known_error": "These weren't themselves checked against measurements. In 356 oxide cells both constants were a median 2% above those of a method in VASP, whose static constant erred by about 25% against measured oxides. That one was 1.6 to 1.8 times too high for five of nine films with much La or Zr, and only 0.4 to 0.6 of the four highest measured constants, those of Nb₂O₅, SrTa₂O₆, LaLuO₃ and a bismuth borate.", "electronic_dielectric_constant": 2.9, "static_dielectric_constant": 5.59, "mean_born_charges_e": {"B": 2.1, "N": -2.05, "O": -1.77, "Si": 3.25}}, "notes_on_the_results": {"caution": ["In this cell, as last relaxed in r²SCAN+rVV10 by our DFT code, boron has only two neighbours within 2 Å at 2 of 22 sites. The learned potential's fast quench often leaves such atoms, which a real glass needn't have. In r²SCAN+rVV10, cells with them typically have a harmonic mode at 1,800 to 2,100 cm⁻¹, which cells without them lack."]}, "run_times": ["r²SCAN+rVV10 relaxation, perturbation theory with a field and Allen–Feldman sums in our DFT code (103 atoms): 386 s on 16 vCPUs (AMD EPYC)."]}